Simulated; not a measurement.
{"formula": "Ba4Cu2Sc2O9", "space_group": "Fmmm", "property": "band gap", "method": {"name": "HSE06, without phonons or spin–orbit coupling", "program": "dft", "known_error": "We have no test on such magnets, and in our tests on 44 magnetic insulators of 3d metals HSE06 missed the measured gap by 0.7 eV on average."}, "notes": ["Whether the gap is direct is judged in the zone of the magnetic cell, which is twice as large as the crystal's primitive cell and folds its bands.", "The remaining notes are on the crystal's structure and ground state.", "r²SCAN binds monovalent Cu in oxides too weakly against divalent Cu and the metal, by about 0.1 eV for each Cu atom in our test against measurement. So it makes Cu₂O unstable against CuO and Cu, though the real one is stable.", "r²SCAN can choose the wrong magnetic order, or give one to a crystal that really has none."], "structure": {"cell": {"a": 8.25, "b": 8.325, "c": 15.844}, "sites": [["Ba", "16n", 0.2463, 0, 0.1323], ["Cu", "8h", 0, 0.2281, 0], ["Sc", "8c", 0, 0.25, 0.25], ["O", "4a", 0, 0, 0], ["O", "8f", 0.25, 0.25, 0.25], ["O", "8i", 0, 0, 0.244], ["O", "16m", 0, 0.2314, 0.3884]], "relaxed_in": "r²SCAN", "starting_structure": "a calculated one from the Materials Project"}, "values": {"band_gap_eV": 2.35, "gap_type": "indirect, but nearly direct", "least_direct_gap_eV": 2.38, "sizes_of_the_largest_moments_within_atomic_spheres_μB": {"Cu": 0.55}}, "ground_state": {"method": "r²SCAN", "program": "dft", "energy_above_hull_meV_per_atom": 8, "band_gap_eV": 0.84, "magnetic_order": "antiferromagnetic"}, "run_times": {"this_property": ["HSE06 single point with band energies (34 atoms, 18 k-points, bands at 11 k-points, spin-polarised): 2.0 min on 32 vCPUs (AMD EPYC)."]}}